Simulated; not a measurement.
{"formula": "YMnO3", "space_group": "P6_3cm", "property": "relaxed structure and ground state", "method": {"name": "vdW-DF3-opt2", "program": "VASP 6.6.1", "in_general": "The crystal is relaxed with density functional theory in VASP, a plane-wave PAW code, using vdW-DF3-opt2, a nonlocal van der Waals functional, with spin. DFT starts from a learned potential's guess (PET-MAD or PET-OMat) where that lies near the starting structure, and from the starting structure too where the guess goes far. A few collinear magnetic orders are tried wherever a moment survives, and the relaxation keeps the starting symmetry unless such an order lowers it. All this is at 0 K, for perfectly ordered crystals, without zero-point energy, spin–orbit coupling or a Hubbard U. VASP gives the energies, forces and stresses, and our own optimiser moves the atoms and the cell, with the stress corrected for the finite cutoff.", "caveats": ["This functional's exchange is a GGA's, which makes a magnetic insulator's gap far too narrow, or closes it. In our test rev-vdW-DF2 gave NiCl₂ 1.0 eV, where HSE06 gave 4.2."]}, "notes": ["This functional's exchange is a GGA's, which makes a magnetic insulator's gap far too narrow, or closes it. In our test rev-vdW-DF2 gave NiCl₂ 1.0 eV, where HSE06 gave 4.2."], "caution": "Some of these results are doubtful; see the notes after them.", "values": {"volume_Å3_per_atom": 12.28, "density_g_per_cm3": 5.19, "formation_energy_eV_per_atom": -2.875, "band_gap_eV": 0.58, "least_direct_gap_eV": 0.59, "magnetic_order": "antiferromagnetic", "net_spin_moment_μB_per_formula_unit": 0.0, "largest_atomic_spin_moment_μB": 3.03}, "structure": {"cell": {"a": 6.09, "c": 11.468}, "sites": [["Y", "2a", 0, 0, 0], ["Y", "4b", "1/3", "2/3", 0.0455], ["Mn", "6c", 0.3341, 0, 0.2768], ["O", "2a", 0, 0, 0.2993], ["O", "4b", "1/3", "2/3", 0.2585], ["O", "6c", 0.3051, 0, 0.1142], ["O", "6c", 0.3609, 0, 0.4394]], "relaxed_in": "vdW-DF3-opt2", "starting_structure": "a measured one from the Crystallography Open Database", "before_relaxation": {"space_group": "P6_3cm", "cell": {"a": 6.139, "c": 11.407}, "sites": [["Y", "2a", 0, 0, 0], ["Y", "4b", "1/3", "2/3", 0.0408], ["Mn", "6c", 0.3352, 0, 0.2743], ["O", "2a", 0, 0, 0.2961], ["O", "4b", "1/3", "2/3", 0.2557], ["O", "6c", 0.3083, 0, 0.1116], ["O", "6c", 0.3587, 0, 0.4371]]}}, "measured": ["Measured at 293 K: a = 6.139 Å and c = 11.407 Å (Acta Crystallographica C, 2001; COD 2011820). The relaxed volume is 1.1% smaller. In the measured cell, the relaxed fractional coordinates put every atom within 0.04 Å of its measured place."], "notes_on_the_results": {"notes": ["Relaxed YMnO₃: space group P6_3cm, 30 atoms in the primitive cell, 12.28 Å³ per atom, 5.19 g/cm³", "Neighbours: Y1 and Y2 have 7 O at 2.26 to 2.44 Å [more O from 3.29 Å]. Mn has 5 O (2 at 1.87, 2 at 2.04 and 1 at 2.05 Å) [MnO₅ trigonal bipyramid]. O1 and O2 have 3 Mn at 2.04 to 2.05 Å and 1 Y at 2.30 to 2.44 Å. O3 and O4 have 1 Mn at 1.87 Å and 3 Y at 2.26 to 2.31 Å. The shortest Y–Mn distance is 3.27 Å, Mn–Mn 3.51 Å and Y–Y 3.52 Å.", "Formation energy: −2.875 eV per atom, from hcp Y (space group P6_3/mmc), antiferromagnetic fcc Mn (space group Fm-3m, not its usual form) and O₂ molecules.", "Magnetism: undecided, since the lowest states are too close to rank with confidence. One has a net moment of 1.3 μB per formula unit, and the results here are for another, which is antiferromagnetic, with no net moment. Spins are opposed in 2/3 of the Mn–Mn pairs at 3.52 Å. The moments within atomic spheres, whose radii are about 0.4 of each atom's shortest bond and so grow with it, are Mn ±3.03 and ±2.92; O4 ±0.03 μB.", "This is the lowest state found from 11 collinear starts. On the structure relaxed from parallel spins, rougher runs with fewer k-points give the states these energies in meV per Mn, by the share of Mn–Mn pairs that are opposed: this order (2/3 at 3.54 Å and 5/9 at 6.07 Å), −69; 2/3 at 3.54 Å and 4/9 at 6.07 Å, −69; 2/3 at 3.54 Å and 2/3 at 6.07 Å, −65; 4/9 at 3.54 Å and 7/9 at 6.07 Å, −44; parallel, 0. With each relaxed and with the full k-points, this state lies 74 meV per Mn below parallel spins. The list leaves out further states, from −37 up. In the list, the state at 0 is a metal.", "This order shifts atoms by up to 0.01 Å, which is averaged out in the structure above.", "Band gap (vdW-DF3-opt2): 0.58 eV, indirect, from L to Γ. The least direct gap is 0.59 eV, at Γ."]}, "run_times": {"this_calculation": ["VASP, vdW-DF3-opt2 single point, 19 runs (spin-polarised): from 2.4 min (30 atoms, 18 k-points, light settings) to 92 min (60 atoms, 54 k-points) on 32 vCPUs, summing to 7.9 h.", "The learned potential PET-OMat, finite-difference Hessian to precondition DFT's relaxation, 4 runs: from 10 s (30 atoms) to 17 s (60 atoms) on 4 vCPUs, summing to 57 s.", "VASP, vdW-DF3-opt2 relaxation, 4 runs (spin-polarised): from 74 min (30 atoms, 32 k-points, 9 steps) to 7.3 h (60 atoms, 16 k-points, 8 steps) on 32 vCPUs, summing to 17 h.", "VASP, vdW-DF3-opt2 single point with band energies (30 atoms, 108 k-points, bands at 247 k-points, spin-polarised): 67 min on 32 vCPUs (Intel Xeon).", "Together these used 829 vCPU-hours."]}}